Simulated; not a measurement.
{"reaction": "[Ba(C₂H₅O₇P₂)(H₂O)₆]⁻ ⇌ [Ba(C₂H₄O₇P₂)(H₂O)₄]²⁻ + 2 H₂O + H⁺", "what": "Loss of a proton from Ba(II) with 1 × 1-hydroxyethane-1,1-diphosphonate, at a net charge of −1", "ligand": {"name": "1-hydroxyethane-1,1-diphosphonate", "as_a_neutral_molecule": "C₂H₈O₇P₂", "SMILES_without_its_movable_protons,_and_with_its_donors_numbered": "[O-:1]P([O-:2])(=[O:3])C(C)([O-:7])P([O-:4])([O-:5])=[O:6]"}, "about": "An equilibrium in water at 25 °C and infinite dilution, of the sort that decides what wet etches, cleans and polishes dissolve and keep in solution. A complex here has one central atom, and is given in its lowest form found, with whatever number of bound waters that has. Ions and ligands are crossed to fill series, so many of these species would really precipitate, polymerise or react further, or form too slowly to be seen, and none of that is considered.", "series": ["Loss of a proton from M(II) with 1 × 1-hydroxyethane-1,1-diphosphonate, at a net charge of −1", "Loss of a proton from Ba(II) with 1 × L, at a net charge of −1", "Loss of a proton from Ba(II) with n × 1-hydroxyethane-1,1-diphosphonate, at a net charge of +1 − 2n", "Loss of a proton from Ba(II) with 1 × 1-hydroxyethane-1,1-diphosphonate, at a net charge of q"], "method": {"solvent": "There are two models of the water, both inside a continuum. The fuller one gives each solute 12 explicit outer waters, beyond any that are bound to its centre. The other has no outer waters. The continuum has no hydrogen bonds, and hydrates small or highly charged ions too weakly, so without outer waters a reaction that neutralises charge is often too favourable by many powers of ten.", "structures": "The learned potential OrbMol-v2, with a cheap continuum and corrections from DFT, searched the number of bound waters, the donors, the protons' places, the shape and the conformation. The lowest forms were then relaxed in B3LYP-D4 by PySCF, in C-PCM water with SMD's radii, with def2-SVP on H to F, def2-TZVP on heavier atoms (less the main groups' f functions), and diffuse functions on N, chalcogens and halogens. They were ranked by their free energy in ωB97M-V, the main method, less 8 kJ/mol for each bound water, which is our estimate of its gain from outer waters. The lowest was given outer waters, as were any close second and any likely form with one or two more bound waters, which may last only among outer ones. The lowest of those was then taken, by that method and the potential's vibrations, or by DFT's own where those were in doubt. It's used in every method. The model with no outer waters uses the form from which that cluster was begun, which needn't be its own lowest. Except under its clusters, a species is described below as it is with no outer waters.", "outer_waters": "The learned potential searched about 250 arrangements of the outer waters on that form, and B3LYP-D4 relaxed the whole of the likeliest cluster in which the solute keeps its protons and ligands. Its vibrations are from one-sided differences of DFT's forces, less the potential's estimate of their anharmonic error. A solute X has the chemical potential of X(H₂O)₁₂, less that of (H₂O)₁₂ at a twelfth of the liquid's concentration. One minimum so stands for the liquid's many arrangements. Bound waters may come off as it relaxes, which leaves more than 12 outer ones, and those further ones are subtracted at water's own chemical potential. The solute's conformation isn't searched again among the waters, so it may keep an inner hydrogen bond that they would really open. A free ligand, or an ion with only water's ligands, usually has the mean of two or three independent searches. Any CCSD(T) value with outer waters is ωB97M-V's, plus what CCSD(T) changes in the reaction without them, in which each proton is for this counted as H₃O⁺ less H₂O. There is none if a species has another form among the waters.", "free_energies": "All methods share the terms for nuclear motion: a rigid rotor with B3LYP-D4's unscaled harmonic vibrations, from differences of its forces, with Grimme's free-rotor entropy for modes under about 100 cm⁻¹. Small imaginary wavenumbers, which waters' nearly free turns often give, count as real. The terms include the spin's multiplicity and the symmetry number, which for a complex and its clusters is that of its donors on the nearest ideal polyhedron, halved if it's chiral and its ligand isn't. A linear complex has the whole molecule's, if that is larger. Other forms, conformers and orbital degeneracy aren't counted. Solutes are at 1 mol/L, and water is the pure liquid.", "energies": "Final energies are single points by PySCF, in the def2-TZVPD basis with density fitting, in SMD's continuum of water at 25 °C, with SMD18's radii for Br and I and at least 2 Å for each metal. Elements past Kr have def2's scalar-relativistic core potentials, and there is no other relativity, no spin–orbit coupling and no counterpoise correction. The second continuum is C-PCM, with 1.2 times the van der Waals radii (1.32 Å for H, and at least 2.4 Å for metals) and no surface tensions. The values in a vacuum are on the same structures. There most ions with two or more negative charges don't bind their last electrons, which only the basis holds in. Ba's radius in SMD is set to 2.68 Å, from Mantina and colleagues (doi:10.1021/jp8111556), in place of PySCF's default of 2.49 Å.", "water": "With outer waters, a water molecule's chemical potential is the step from (H₂O)₁₂ to (H₂O)₁₃, by the means of about 16 searches of each. Without them, it's that of one molecule in the continuum, at 55.34 mol/L.", "protons": "With outer waters, the proton's chemical potential is calculated, as the step from (H₂O)₁₂ to H⁺(H₂O)₁₂. Without them it isn't calculated: its hydration free energy is −1112.5 kJ/mol, which Tissandier and colleagues derived from measurements (as given by Kelly, Cramer and Truhlar, J. Phys. Chem. B 111, 408).", "properties": "Charges, spins and Wiberg's bond orders are of ωB97M-V's orbitals in SMD, in intrinsic atomic orbitals that are built on the free atoms' Hartree–Fock orbitals. The frontier levels are that calculation's too, where the lowest empty one is often a diffuse state, and the dipole is about the centre of mass.", "tests": "Of 464 species that were searched again with twice the starts, 13 came out over 14 kJ/mol lower with outer waters, which is 2.5 powers of ten in a constant, and 13 as much higher. The largest fall was 25 kJ/mol. Of 925 searches of outer waters on ions that had several, 1 ended over 25 kJ/mol above their middle one, or the lower of two. Such a stray is left out, but wouldn't be noticed in a complex with a ligand, which nearly always has only one. In 189 reactions with no outer waters, ωB97M-V/def2-QZVPPD was 2.9 kJ/mol from the main method on average (4.2% of their free energies' mean size). In 189 reactions with no outer waters, ωB97M-V by Psi4 was 0.9 kJ/mol from the main method on average (1.3% of their free energies' mean size).", "runs": "The runs below include those on rival forms, whose warnings needn't apply to the forms that are used."}, "results": [{"model": "with 12 outer waters", "equation": "[Ba(C₂H₅O₇P₂)(H₂O)₆]⁻ ⇌ [Ba(C₂H₄O₇P₂)(H₂O)₄]²⁻ + 2 H₂O + H⁺", "known_error": "Against 183 pKa values of complexes and oxoacids that were measured, or follow from measured constants, ωB97M-V's values with 12 outer waters were 1.6 powers of ten off on average (26% of their mean size), with a mean error of −0.3. The other methods' average misses were: PBE0-D3(BJ) 2.2, r²SCAN-D4 2.6, CCSD(T) 2.1 (on 81). Between like-charged cases that differ only in the ion or the ligand, the 1548 changes were off by 55% of their measured mean size, and 90% of the 1221 of a power of ten or more had the right sign. Within one oxidation state, the 563 changes were off by 80% of their measured mean size, and 85% of the 362 of a power of ten or more had the right sign. The check of ωB97M-V, whose marks were 2 powers of ten, 50% and 85%, was missed. For the 29 with this case's charges, the mean error was +0.0, with a standard deviation of 1.6. For the 4 with this ion, the mean error was −0.5. For the 4 with this ligand, the mean error was +0.4.", "scatter": "Independent searches of one solute's outer waters scatter by about 6 kJ/mol, which here is a standard deviation of about 1.4 in the value.", "pKa": {"ωB97M-V": 6.0, "PBE0-D3(BJ)": 2.1, "r²SCAN-D4": 3.2}, "agreement": "The 3 methods agree in sign, and span 3.9, or 65% of ωB97M-V's value. They share the structures and the model of the water, whose errors aren't in that spread."}, {"model": "with no outer waters", "equation": "[Ba(C₂H₅O₇P₂)(H₂O)₆]⁻ ⇌ [Ba(C₂H₄O₇P₂)(H₂O)₄]²⁻ + 2 H₂O + H⁺", "known_error": "Against 184 pKa values of complexes and oxoacids that were measured, or follow from measured constants, ωB97M-V's values with no outer waters were 3.7 powers of ten off on average (61% of their mean size), with a mean error of −1.6. The other methods' average misses were: PBE0-D3(BJ) 3.7, r²SCAN-D4 3.6, LC-ωPBE-D3(BJ) 3.8, CCSD(T) 4.3 (on 98). Between like-charged cases that differ only in the ion or the ligand, the 1583 changes were off by 91% of their measured mean size, and 87% of the 1256 of a power of ten or more had the right sign. Within one oxidation state, the 564 changes were off by 118% of their measured mean size, and 85% of the 363 of a power of ten or more had the right sign. The check of ωB97M-V, whose marks were 2 powers of ten, 50% and 85%, was missed. For the 29 with this case's charges, the mean error was +2.8, with a standard deviation of 2.9. For the 4 with this ion, the mean error was −2.1. For the 4 with this ligand, the mean error was +0.4.", "pKa": {"ωB97M-V": 11.2, "PBE0-D3(BJ)": 13.8, "r²SCAN-D4": 13.1, "LC-ωPBE-D3(BJ)": 13.2}, "agreement": "The 4 methods agree in sign, and span 2.6, or 23% of ωB97M-V's value. They share the structures and the model of the water, whose errors aren't in that spread.", "in_another_continuum": {"ωB97M-V in C-PCM": 16.8}}], "free_energy's_parts_kJ_per_mol": {"ωB97M-V energy in a vacuum": 1873.3, "ωB97M-V SMD solvation": -601.4, "the protons' cited hydration": -1112.5, "B3LYP-D4 nuclear motion, with spin and symmetry": -95.4, "total with no outer waters": 63.9, "ωB97M-V change to the model with outer waters": -29.6, "total with 12 outer waters": 34.3}, "species": [{"species": "[Ba(C₂H₅O₇P₂)(H₂O)₆]⁻", "spin": "singlet", "coordination_number": 8, "shape": "distorted dodecahedral", "bonds_to_the_centre": [{"donor": "phosphoryl O of C₂H₅O₇P₂", "B3LYP-D4_lengths_Å": [2.697, 2.733], "ωB97M-V_bond_orders": [0.06, 0.04]}, {"donor": "H₂O", "B3LYP-D4_lengths_Å": [2.815, 2.817, 2.821, 2.839, 2.865, 2.938], "ωB97M-V_bond_orders": [0.04, 0.04, 0.04, 0.04, 0.04, 0.03]}], "ωB97M-V_charges_e": {"Ba": 1.82, "C₂H₅O₇P₂": -2.71, "H₂O, on average": -0.02}, "the_ligands'_movable_protons_are_on": {"alcohol O": 1, "phosphoryl O": 1}, "most_positive_proton": {"on": "O", "ωB97M-V_charge_e": 0.423, "B3LYP-D4_bond_length_Å": 0.972}, "ωB97M-V_levels_eV": {"highest filled": -9.232, "lowest empty": 0.353}, "ωB97M-V_dipole_D": 36.89, "ωB97M-V_SMD_solvation_energy_kJ_per_mol": -631.9, "B3LYP-D4_zero_point_energy_kJ_per_mol": 615.3, "symmetry_number": 0.5, "searched": {"relaxations by the learned potential": 308, "constitutions ranked by DFT": 32, "forms that DFT began to relax": 9}, "other_forms": [{"form": "[Ba(C₂H₅O₇P₂)(H₂O)₅]⁻", "spin": "singlet", "shape": "dodecahedral", "donors": {"phosphoryl O of C₂H₅O₇P₂": 3, "H₂O": 5}, "the_ligands'_movable_protons_are_on": {"alcohol O": 1, "phosphoryl O": 1}, "free_energy_above_it_with_no_outer_waters_kJ_per_mol": {"ωB97M-V": -7.7, "PBE0-D3(BJ)": -6.7, "r²SCAN-D4": -5.2, "LC-ωPBE-D3(BJ)": -9.4}}, {"form": "[Ba(C₂H₅O₇P₂)(H₂O)₇]⁻", "spin": "singlet", "shape": "capped square antiprismatic", "donors": {"phosphoryl O of C₂H₅O₇P₂": 2, "H₂O": 7}, "the_ligands'_movable_protons_are_on": {"alcohol O": 1, "phosphoryl O": 1}, "free_energy_above_it_with_no_outer_waters_kJ_per_mol": {"ωB97M-V": 13.7, "PBE0-D3(BJ)": 13.1, "r²SCAN-D4": 9.3, "LC-ωPBE-D3(BJ)": 17.2}}], "B3LYP-D4_harmonic_wavenumbers_cm⁻¹": "57i 19i 7i 16 29 33 41 42 48 50 53 59 70 72 86 94 102 109 112 118 120 129 133 152 169 175 182 186 191 195 196 203 205 215 230 239 252 270 271 283 289 293 296 307 308 331 347 394 408 424 456 459 495 513 527 534 624 634 775 797 811 904 951 970 990 1041 1048 1071 1078 1093 1131 1178 1291 1370 1436 1440 1576 1576 1577 1578 1579 1640 3041 3076 3120 3148 3289 3661 3724 3765 3767 3768 3769 3770 3821 3844 3848 3848 3851", "B3LYP-D4_atoms_Å": "Ba 0.000 0.000 0.000; O 0.125 1.891 -1.970; P -0.254 1.732 -3.453; O -0.067 2.999 -4.275; O -1.654 1.126 -3.600; C 0.997 0.540 -4.189; C 2.417 1.075 -3.956; O 0.734 0.449 -5.608; P 0.868 -1.188 -3.547; O 1.233 -1.187 -2.085; O 2.096 -1.968 -4.283; O -0.427 -1.834 -3.953; H 3.154 0.450 -4.482; H 2.497 2.103 -4.341; H 2.669 1.089 -2.888; O -2.316 1.479 0.615; O 2.096 -1.526 1.111; O 2.119 2.019 -0.259; O -2.070 -0.781 -1.820; O -1.338 -2.172 1.195; O 0.303 1.029 2.629; H 0.634 1.359 -5.937; H 1.907 -2.188 -5.210; H -3.076 1.499 0.014; H -2.672 1.736 1.479; H 2.811 -1.868 0.552; H 2.503 -1.395 1.982; H 1.519 2.207 -1.028; H 2.098 2.817 0.289; H -1.683 -1.489 -2.371; H -2.018 -0.010 -2.461; H -2.285 -2.350 1.086; H -1.101 -2.586 2.039; H -0.323 0.799 3.333; H 1.166 1.066 3.070", "forms_compared_with_outer_waters": {"about": "Each is from its own search, and as DFT left it. Their free energies are by ωB97M-V and B3LYP-D4's vibrations, since the learned potential's were in doubt here.", "forms": [{"form": "[Ba(C₂H₅O₇P₂)(H₂O)₆]⁻", "spin": "singlet", "shape": "tricapped trigonal prismatic", "donors": {"phosphoryl O of C₂H₅O₇P₂": 3, "H₂O": 6}, "the_ligands'_movable_protons_are_on": {"alcohol O": 1, "phosphoryl O": 1}, "free_energy_kJ_per_mol": 0}, {"form": "[Ba(C₂H₅O₇P₂)(H₂O)₆]⁻", "spin": "singlet", "shape": "dodecahedral", "donors": {"phosphoryl O of C₂H₅O₇P₂": 2, "H₂O": 6}, "the_ligands'_movable_protons_are_on": {"alcohol O": 1, "phosphoryl O": 1}, "free_energy_kJ_per_mol": 7}, {"form": "[Ba(C₂H₅O₇P₂)(H₂O)₅]⁻", "spin": "singlet", "shape": "dodecahedral", "donors": {"phosphoryl O of C₂H₅O₇P₂": 3, "H₂O": 5}, "the_ligands'_movable_protons_are_on": {"alcohol O": 1, "phosphoryl O": 1}, "free_energy_kJ_per_mol": 13}, {"form": "[Ba(C₂H₅O₇P₂)(H₂O)₄]⁻", "spin": "singlet", "shape": "pentagonal bipyramidal", "donors": {"phosphoryl O of C₂H₅O₇P₂": 3, "H₂O": 4}, "the_ligands'_movable_protons_are_on": {"alcohol O": 1, "phosphoryl O": 1}, "free_energy_kJ_per_mol": 15}]}, "its_clusters_with_outer_waters": [{"its_form_in_this_cluster": {"form": "[Ba(C₂H₅O₇P₂)(H₂O)₆]⁻", "spin": "singlet", "shape": "tricapped trigonal prismatic", "donors": {"phosphoryl O of C₂H₅O₇P₂": 3, "H₂O": 6}, "the_ligands'_movable_protons_are_on": {"alcohol O": 1, "phosphoryl O": 1}}, "hydrogen_bonds_given_to_the_outer_waters": 9, "hydrogen_bonds_taken_from_them": 10, "ωB97M-V_charge_on_them_e": -0.11, "B3LYP-D4_bonds_to_the_centre_Å": {"phosphoryl O of C₂H₅O₇P₂": [2.709, 2.837, 2.932], "H₂O": [2.893, 2.901, 2.906, 2.94, 2.95, 3.176]}, "ωB97M-V_chemical_potential_less_that_with_no_outer_waters_kJ_per_mol": -4.3}], "the_first_cluster's_B3LYP-D4_atoms_Å": "Ba 0.000 0.000 0.000; O 1.125 2.223 -1.545; P 0.522 1.781 -2.881; O 0.236 2.922 -3.853; O -0.681 0.875 -2.611; C 1.820 0.777 -3.796; C 3.194 1.443 -3.639; O 1.442 0.743 -5.186; P 1.867 -0.958 -3.188; O 1.919 -0.928 -1.671; O 3.254 -1.507 -3.756; O 0.721 -1.785 -3.741; H 3.917 0.982 -4.327; H 3.122 2.515 -3.878; H 3.575 1.344 -2.613; O -0.186 1.642 2.374; O 1.955 -1.483 1.548; O 2.684 1.620 0.515; O -1.121 -1.999 -1.785; O -1.069 -1.536 2.281; O 1.553 0.010 3.813; H 1.040 1.610 -5.378; H 3.507 -2.410 -3.368; H -1.115 1.524 2.671; H 0.347 1.097 2.999; H 2.809 -1.350 1.074; H 1.848 -2.442 1.637; H 2.266 1.936 -0.325; H 2.510 2.329 1.172; H -0.504 -1.926 -2.560; H -1.962 -1.603 -2.091; H -0.460 -2.020 2.857; H -1.710 -2.201 1.937; H 1.773 -0.602 3.068; H 1.218 -0.553 4.527; O 4.044 -0.680 -0.115; H 3.345 -0.784 -0.817; H 3.845 0.214 0.239; O 3.303 2.064 4.366; H 2.723 1.274 4.248; H 3.192 2.321 5.294; O -0.787 -4.299 -0.505; H -0.089 -4.113 0.142; H -0.914 -3.444 -0.997; O 1.589 5.218 -3.496; H 1.097 4.360 -3.612; H 1.923 5.180 -2.588; O -2.892 -3.051 0.910; H -3.572 -3.603 1.325; H -2.285 -3.668 0.442; O 1.083 -4.451 -2.900; H 0.895 -3.542 -3.230; H 0.527 -4.543 -2.104; O 1.921 3.522 2.437; H 1.055 3.064 2.459; H 2.421 3.118 3.184; O 3.781 -3.852 -2.707; H 4.092 -3.710 -1.781; H 2.851 -4.175 -2.642; O -4.518 0.888 4.968; H -4.892 0.044 5.265; H -4.124 1.272 5.767; O 4.801 -3.342 -0.171; H 4.353 -3.819 0.544; H 4.602 -2.394 -0.007; O -2.725 0.637 2.871; H -2.231 -0.206 2.954; H -3.341 0.689 3.638; O -3.173 -0.128 -2.585; H -2.308 0.335 -2.718; H -3.328 -0.032 -1.624; O -2.921 -0.250 0.225; H -3.055 -1.209 0.376; H -3.107 0.160 1.097"}, {"species": "[Ba(C₂H₄O₇P₂)(H₂O)₄]²⁻", "spin": "singlet", "coordination_number": 7, "shape": "distorted capped trigonal prismatic", "opposite_each_other": ["H₂O and H₂O", "H₂O and phosphoryl O of C₂H₄O₇P₂"], "bonds_to_the_centre": [{"donor": "phosphoryl O of C₂H₄O₇P₂", "B3LYP-D4_lengths_Å": [2.636, 2.722, 2.816], "ωB97M-V_bond_orders": [0.06, 0.05, 0.04]}, {"donor": "H₂O", "B3LYP-D4_lengths_Å": [2.794, 2.795, 2.809, 2.974], "ωB97M-V_bond_orders": [0.04, 0.04, 0.04, 0.03]}], "ωB97M-V_charges_e": {"Ba": 1.83, "C₂H₄O₇P₂": -3.75, "H₂O, on average": -0.02}, "the_ligands'_movable_protons_are_on": {"alcohol O": 1}, "most_positive_proton": {"on": "O", "ωB97M-V_charge_e": 0.425, "B3LYP-D4_bond_length_Å": 0.97}, "ωB97M-V_levels_eV": {"highest filled": -8.934, "lowest empty": 0.403}, "ωB97M-V_dipole_D": 38.21, "ωB97M-V_SMD_solvation_energy_kJ_per_mol": -1171.8, "B3LYP-D4_zero_point_energy_kJ_per_mol": 464.3, "symmetry_number": 0.5, "searched": {"relaxations by the learned potential": 308, "constitutions ranked by DFT": 32, "forms that DFT began to relax": 9}, "other_forms": [{"form": "[Ba(C₂H₄O₇P₂)(H₂O)₆]²⁻", "spin": "singlet", "shape": "dodecahedral", "donors": {"phosphoryl O of C₂H₄O₇P₂": 2, "H₂O": 6}, "the_ligands'_movable_protons_are_on": {"alcohol O": 1}, "free_energy_above_it_with_no_outer_waters_kJ_per_mol": {"ωB97M-V": 14.2, "PBE0-D3(BJ)": 12.5, "r²SCAN-D4": 8.9, "LC-ωPBE-D3(BJ)": 18.1}}, {"form": "[Ba(C₂H₅O₇P₂)(OH)(H₂O)₅]²⁻", "spin": "singlet", "shape": "dodecahedral", "donors": {"phosphoryl O of C₂H₅O₇P₂": 2, "OH": 1, "H₂O": 5}, "the_ligands'_movable_protons_are_on": {"phosphoryl O": 1, "alcohol O": 1}, "free_energy_above_it_with_no_outer_waters_kJ_per_mol": {"ωB97M-V": 26.0, "PBE0-D3(BJ)": 15.0, "r²SCAN-D4": 10.6, "LC-ωPBE-D3(BJ)": 27.4}}], "B3LYP-D4_harmonic_wavenumbers_cm⁻¹": "21i 7 19 23 31 32 38 50 55 75 82 95 112 120 131 140 148 151 167 188 193 197 202 217 226 230 254 257 282 283 293 297 305 310 340 396 453 462 477 487 522 539 542 547 631 738 783 893 898 934 969 1016 1037 1050 1058 1084 1093 1133 1321 1371 1437 1443 1573 1576 1579 1654 3028 3105 3129 3193 3476 3596 3766 3766 3766 3844 3846 3846", "B3LYP-D4_atoms_Å": "Ba 0.000 0.000 0.000; O -0.228 0.560 -2.654; P 0.175 -0.818 -3.209; O -0.515 -1.163 -4.520; O -0.042 -1.874 -2.102; C 2.008 -0.788 -3.542; C 2.433 -2.078 -4.257; O 2.237 0.339 -4.432; P 3.120 -0.501 -2.049; O 2.390 0.398 -1.039; O 3.458 -1.862 -1.427; O 4.329 0.193 -2.685; H 2.172 -2.968 -3.667; H 1.931 -2.151 -5.233; H 3.522 -2.090 -4.429; O 1.377 -2.635 0.065; O -1.678 -1.839 1.302; O 1.181 1.408 2.106; O -2.262 1.641 0.029; H 3.155 0.620 -4.246; H 2.246 -2.388 -0.360; H 0.805 -2.666 -0.737; H -2.646 -1.825 1.250; H -1.445 -2.780 1.346; H 2.074 1.786 2.093; H 0.796 1.697 2.948; H -2.738 1.998 0.795; H -2.540 2.192 -0.719", "forms_compared_with_outer_waters": {"about": "Each is from its own search, and as DFT left it. Their free energies are by ωB97M-V and B3LYP-D4's vibrations, since the learned potential's were in doubt here.", "forms": [{"form": "[Ba(C₂H₄O₇P₂)(H₂O)₄]²⁻", "spin": "singlet", "shape": "capped trigonal prismatic", "donors": {"phosphoryl O of C₂H₄O₇P₂": 3, "H₂O": 4}, "the_ligands'_movable_protons_are_on": {"alcohol O": 1}, "free_energy_kJ_per_mol": 0}, {"form": "[Ba(C₂H₄O₇P₂)(H₂O)₆]²⁻", "spin": "singlet", "shape": "square antiprismatic", "donors": {"phosphoryl O of C₂H₄O₇P₂": 2, "H₂O": 6}, "the_ligands'_movable_protons_are_on": {"alcohol O": 1}, "free_energy_kJ_per_mol": 8}, {"form": "[Ba(C₂H₄O₇P₂)(H₂O)₆]²⁻", "spin": "singlet", "shape": "dodecahedral", "donors": {"phosphoryl O of C₂H₄O₇P₂": 2, "H₂O": 6}, "the_ligands'_movable_protons_are_on": {"alcohol O": 1}, "free_energy_kJ_per_mol": 13}]}, "its_clusters_with_outer_waters": [{"hydrogen_bonds_given_to_the_outer_waters": 3, "hydrogen_bonds_taken_from_them": 10, "ωB97M-V_charge_on_them_e": -0.58, "B3LYP-D4_bonds_to_the_centre_Å": {"phosphoryl O of C₂H₄O₇P₂": [2.681, 2.78, 2.791], "H₂O": [2.798, 2.825, 2.844, 2.868]}, "ωB97M-V_chemical_potential_less_that_with_no_outer_waters_kJ_per_mol": -59.1}], "the_first_cluster's_B3LYP-D4_atoms_Å": "Ba 0.000 0.000 0.000; O -0.386 0.433 -2.719; P 0.490 -0.728 -3.217; O -0.032 -1.352 -4.513; O 0.661 -1.745 -2.075; C 2.187 -0.063 -3.572; C 3.009 -1.094 -4.356; O 1.995 1.124 -4.375; P 3.120 0.451 -2.040; O 2.148 1.172 -1.096; O 3.698 -0.802 -1.376; O 4.200 1.396 -2.585; H 3.061 -2.054 -3.824; H 2.549 -1.266 -5.340; H 4.036 -0.732 -4.513; O 2.300 -1.426 0.812; O -2.230 -1.403 1.072; O 0.577 1.691 2.153; O -1.991 2.064 -0.057; H 2.831 1.620 -4.353; H 2.880 -1.259 0.013; H 2.257 -2.389 0.900; H -2.372 -1.400 2.031; H -2.314 -2.360 0.793; H 0.671 2.642 1.884; H 0.020 1.702 2.946; H -2.019 2.640 0.722; H -2.856 1.586 -0.070; O -1.162 -3.723 -2.168; H -0.456 -3.024 -2.084; H -1.795 -3.310 -2.800; O 0.905 4.222 1.225; H 0.103 4.762 1.288; H 1.040 4.070 0.250; O -4.008 0.243 -0.222; H -3.528 -0.439 0.308; H -4.918 0.263 0.108; O -2.430 -3.914 0.184; H -1.938 -4.552 0.724; H -1.944 -3.879 -0.689; O -3.088 0.208 -2.906; H -3.430 0.204 -1.988; H -2.105 0.322 -2.825; O 6.473 0.639 -3.740; H 7.156 1.229 -3.388; H 5.622 0.943 -3.312; O -2.584 -2.262 -4.090; H -2.940 -1.462 -3.639; H -1.676 -1.961 -4.349; O 0.450 -4.020 -4.753; H 0.333 -3.036 -4.716; H -0.004 -4.312 -3.944; O 1.309 3.676 -1.395; H 0.409 3.644 -1.795; H 1.614 2.727 -1.336; O -1.324 3.563 -2.285; H -1.749 4.430 -2.211; H -1.656 3.049 -1.512; O 3.614 4.029 -2.992; H 2.764 4.083 -2.506; H 3.871 3.081 -2.863; O 6.107 -1.737 -2.223; H 5.221 -1.436 -1.894; H 6.389 -0.986 -2.787"}], "run_times": ["a search by a learned potential (OrbMol-v2, with a cheap continuum), with single points and forces by B3LYP-D4 in C-PCM water in PySCF, 2 runs (40 to 41 atoms): 1,502 to 2,145 s each on 16 vCPUs (AMD EPYC).", "relaxation of the likeliest forms by B3LYP-D4 in C-PCM water, in PySCF, 2 runs (40 to 41 atoms): 2,650 to 5,482 s each on 16 vCPUs (AMD EPYC, Intel Xeon).", "a search by a learned potential (OrbMol-v2, with a cheap continuum), with single points by B3LYP-D4 in C-PCM water in PySCF (3 atoms): 18 s on 8 vCPUs (AMD EPYC).", "relaxation of the likeliest forms by B3LYP-D4 in C-PCM water, in PySCF (3 atoms): 17 s on 4 vCPUs (AMD EPYC).", "vibrations by B3LYP-D4 in C-PCM water, in PySCF (3 atoms): 5 s on 4 vCPUs (AMD EPYC).", "def2-TZVPD single points in PySCF, in four functionals in SMD water, and in ωB97M-V also in C-PCM and a vacuum (3 atoms): 11 s on 4 vCPUs (AMD EPYC).", "def2-TZVPD single points in PySCF, in four functionals in SMD water, and in ωB97M-V also in C-PCM and a vacuum, 3 runs (35 to 40 atoms): 790 to 1,688 s each on 16 vCPUs (AMD EPYC, Intel Xeon).", "def2-TZVPD single points in PySCF, in four functionals in SMD water, and in ωB97M-V also in C-PCM and a vacuum, 5 runs (28 to 34 atoms): 1,380 to 2,636 s each on 8 vCPUs (AMD EPYC, Intel Xeon).", "vibrations by B3LYP-D4 in C-PCM water, in PySCF, 7 runs (28 to 38 atoms): 677 to 2,613 s each on 32 vCPUs (AMD EPYC).", "a search for forms with more bound waters by a learned potential (OrbMol-v2, with a cheap continuum), with single points by B3LYP-D4 in C-PCM water in PySCF, 2 runs (37 to 38 atoms): 114 to 160 s each on 16 vCPUs (AMD EPYC).", "a search of outer waters by a learned potential (OrbMol-v2, with a cheap continuum), 7 runs (64 to 74 atoms): 1,060 to 1,975 s each on 32 vCPUs (AMD EPYC, Intel Xeon).", "relaxation with outer waters by B3LYP-D4 in C-PCM water, in PySCF, 7 runs (64 to 74 atoms): 1,505 to 4,511 s each on 32 vCPUs (AMD EPYC, Intel Xeon).", "def2-TZVPD single points in PySCF, in three functionals in SMD water, 6 runs (68 to 74 atoms): 1,177 to 1,478 s each on 60 vCPUs (AMD EPYC, Intel Xeon).", "vibrations with outer waters by B3LYP-D4 in C-PCM water, in PySCF, 43 runs (64 to 74 atoms): 2,226 to 6,729 s each on 32 vCPUs (AMD EPYC, Intel Xeon).", "def2-TZVPD single points in PySCF, in three functionals in SMD water (64 atoms): 2,200 s on 32 vCPUs (Intel Xeon)."]}